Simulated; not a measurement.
{"title": "Selective deposition: binding and first reactions of H₂ [hydrogen] on TiN(111), with a full layer of O in the places of the next N, and H on one O in three", "notation": "A star marks what is bound to the surface.", "series": [{"series": "Selective deposition: H₂ [hydrogen] on each surface", "what_changes": "the surface"}, {"series": "Selective deposition: each co-reactant on TiN(111), with a full layer of O in the places of the next N, and H on one O in three", "what_changes": "the co-reactant"}], "method": {"slab": "The slab was cut from the bulk crystal, with 7 atomic layers, of which 4 are Ti. The lowest 3 are held at the bulk's places. A held layer of O covers its back. For this record DFT relaxed all but the 48 held atoms of the slab's 112 (Ti₄₈N₃₆H₄O₂₄), in a periodic cell of 10.35 by 10.35 Å at 120° (0.93 nm²) that is 25 Å high.", "dft": "Plane-wave PAW DFT, with a cutoff of 540 eV (around which the plane waves fade out), a 3×3 mesh of k-points shifted from Γ by 0.5 and 0.5 of a step, Gaussian smearing of 0.2 eV and a dipole correction. Each gas is one molecule in a box, at the same cutoff. Structures were converged on r²SCAN+rVV10's own forces, to 0.03 eV/Å unless a doubt says otherwise, by our optimiser, in which a learned potential only chooses the next point. Each energy is then a single point with a search for lower electronic states, magnetic ones included. The values in optB88-vdW, rev-vdW-DF2 and RPBE are such single points on r²SCAN+rVV10's structures, and not those methods' own minima or saddles. RPBE has no dispersion term, so can put a state that dispersion binds, as it does a large adsorbed molecule, far too high.", "search_for_poses": "Poses of the whole molecule were proposed by the learned potential PET-MAD-S 1.6.0 and another learned potential, from 208 starts and by brief heating. DFT relaxed 5 of the lowest. The bound state is the lowest that stayed whole, of those and of the reactions' own starts, and a lower one may exist.", "search_for_reactions": "The sorts of reaction were chosen by rule, from the molecule's groups and the face's sites. Each was searched with the potential PET-MAD (PET-MAD-S 1.6, learned from r²SCAN without spin), with D3(BJ) added, from many docked starts at a few sites of each kind and from the lowest poses, by climbing from half-made bonds and by driving them. DFT followed the likeliest paths of the likeliest sorts, going by their tops and by how firmly their products are held. A product is its own path's, and a lower one may lie at another site. A saddle has a negative curvature in DFT, and was followed down on both sides. No barrier was searched for between the gas, the bound state and a path's own start. A lower path, or another reaction altogether, may exist.", "warnings": "The optimiser's points go through the program's interface for dynamics, which can warn of a trajectory's energy whenever the search jumps to an unrelated structure. A real change of electronic state at a given structure shows against its single point, and is then listed as a doubt.", "states": "All of these are r²SCAN+rVV10's, unless a key names another method. An atom's number is its place in the cell, and a bonded neighbour is any atom within about 1.3 times the sum of the covalent radii, which at a saddle can be a mere contact. Energies count from the surface before the step, with any arriving gas far away. An imaginary wavenumber is from DFT's curvature along a direction that the optimiser's model gave, so its size is a lower limit. Atoms' moments are Hirshfeld's. Where a molecule has no bound empty level, its LUMO is a state of its box. The dipole is the whole cell's, and is positive where its positive end is on top. Lists of vibrations hold the other atoms still, and so can give a smaller imaginary one. Positions are those of the molecule and the atoms that hold it, with the vacuum along +z."}, "known_errors": ["This method's transition states missed our check against measurements: r²SCAN+rVV10 put 18 of 19, mostly of small molecules on silicon and metals, lower against the gas than experiments do, and was off by 0.38 eV on average (76% of their mean size, or 3.7 decades in a rate at 250 °C), and rev-vdW-DF2 by 0.30 eV (59%). A second check judged r²SCAN+rVV10's mean errors by pass marks that we fixed beforehand. Its measurements are mostly of small molecules, and its desorptions mostly of weakly bound ones, near 200 K. The 55 free-energy barriers to desorption from metals were 22% off, mostly too high, which passes, but is no better than guessing one value for all (rev-vdW-DF2 was 30% off, mostly too low, and misses). Without Au and Ag r²SCAN+rVV10's error is 32%, which would miss. The 31 on bare oxides and graphite were 18% off, which passes (rev-vdW-DF2 was 29% off, and misses). The 20 prefactors of desorption were 1.5 decades off, mostly too high, which only just passes, but is no better than guessing one value for all. The 16 free-energy barriers to a first reaction on metals were 26% off, mostly too low, which misses (rev-vdW-DF2 was 26% off, mostly too low, and misses). The 14 free-energy barriers to a layer's decomposition on metals were 51% off, mostly too high, which misses, and is no better than guessing one value for all (rev-vdW-DF2 was 50% off, and misses). The worst was four times too high, in a perfect layer that left its fragments no free site, and 3 more layers gave no value. The 10 chances that a precursor reacts at a collision were 4.2 decades off, too high in 8, which misses, and is no better than guessing one value for all (rev-vdW-DF2 was 4.0 decades off, too high in 8, and misses). About half of those references are our estimates from the dose that saturates a face, whereas the calculation is for its best site. The 12 chances that H₂ or CH₄ reacts at a collision with a metal were 1.6 decades off, too high in 12, which passes (rev-vdW-DF2 was 1.0 decades off, too high in 10, and passes). The 43 full layers' densities were 27% off, which misses. On metals the outcome was right for 42 of 43 molecules that react on heating, and 18 of 27 that leave whole, which misses. Another 5 of its slowest cases hadn't ended. No rate was checked for a precursor of Mo, Ru or Hf, on a native oxide, or for any precursor on a layer.", "In r²SCAN+rVV10, 39 bound states moved by 0.02 eV on average (1% of the binding), and by 0.2 eV at most. The tops of 34 fastest reactions moved by 0.11 eV (11% of the barrier): four were lower by 0.1 to 0.5 eV, and three were higher, the worst by 0.8 and 1.2 eV. Once a slower reaction's top fell by 0.5 eV, which made it the fastest. Both searches share their potentials and their rules for sites, so they can miss the same path.", "Outside the rates, energies are electronic ones, extrapolated to no smearing, with no zero-point, thermal or entropy terms and no spin–orbit coupling. They hold for this slab and coverage, and the slab's size wasn't varied for this case.", "The face is one ideal slab, without steps, defects or impurities other than any that its description names, and it carries one such molecule in each cell.", "These are calculated steps on ideal slabs, and no forecast of whether or where a film grows, even where the methods agree. A rule that we built on such steps called 22 of 50 published cases of selective deposition rightly (44%), where always saying “no selectivity” gets 25.", "Our oxidised TiN ends in a closed, ordered layer, in which each O is bonded to three Ti, with no terminal OH or open Ti. In r²SCAN+rVV10 at 250 °C, eight inhibitors reacted 3 to 26 decades more slowly on it than on our amorphous TiO₂, so a real, disordered oxide on TiN may be far more reactive."], "doubts": ["The full, ordered layer is an idealised ending."], "binding": {"value": {"quantity": "adsorption energy, which is negative where it binds. With its sign turned it's the barrier to desorption, if none lies in the way of adsorption", "eV": {"r²SCAN+rVV10": -0.08, "optB88-vdW": -0.1, "rev-vdW-DF2": -0.08, "RPBE": 0.0}, "agreement": "The slab's 3 methods with dispersion agree on the sign, and span 0.02 eV, about a value near zero."}, "relaxed_poses_above_the_lowest_in_r²SCAN+rVV10_eV": "0.00, 0.00, 0.00, 0.01, 0.02. These are the relaxations' own energies, before any search for a lower magnetic state.", "held_by": "no bond or hydrogen bond, going by distances", "shortest_distances_Å": {"its H to the face's H": 2.23}, "states": {"the surface alone": {"bonded_neighbours_Å": {"O91": "Ti77 1.97, Ti79 1.97, Ti80 1.97", "H97": "O96 0.96"}, "bader_charges_e": {"O91": -1.23, "H97": 0.61}, "work_function_eV": 3.53, "dipole_e_Å": 1.23}, "the free molecule": {"bonded_neighbours_Å": {"H113": "H114 0.74", "H114": "H113 0.74"}, "bader_charges_e": {"H113": 0.0, "H114": 0.0}, "homo_lumo_gap_eV": {"r²SCAN+rVV10": 10.91}}, "the bound molecule": {"bonded_neighbours_Å": {"O91": "Ti77 1.97, Ti79 1.97, Ti80 1.98", "H97": "O96 0.96", "H113": "H114 0.75", "H114": "H113 0.75"}, "bader_charges_e": {"O91": -1.23, "H97": 0.61, "H113": -0.03, "H114": 0.03, "sum over the atoms from the gas": 0.0}, "work_function_eV": 3.55, "dipole_e_Å": 1.22}}, "vibrations": {"method": "r²SCAN+rVV10, harmonic, with imaginary wavenumbers written as negative", "moving_atoms": "H2", "zero_point_energy_less_the_reactants_eV": 0.06, "wavenumbers_per_cm": [4347, 444, 271, 197, 101, 39]}, "positions_Å": "Ti77 8.66 9.03 14.25; Ti79 11.13 7.47 14.25; Ti80 11.25 10.38 14.25; O91 10.34 8.96 15.27; O96 10.35 11.95 15.38; H97 10.35 11.92 16.34; H113 10.35 10.48 18.19; H114 10.34 10.06 17.57"}, "reactions": [{"sort": "condensation of its H–H with the face's O–H group", "equation": "OH* + H₂ → H* + H₂O", "reacting_bonds": {"where_the_path's_search_began": "in place of an OH bonded to three Ti", "bonds_to_form": ["H114–O85", "Ti73–H113"], "bonds_to_break": ["H113–H114"], "bonds_free_to_break_or_stay": ["Ti73–O85", "Ti76–O85", "Ti77–O85"]}, "outcome": "One saddle was found on the path.", "values": [{"quantity": "barrier, from the bound molecule to the highest saddle", "eV": {"r²SCAN+rVV10": 2.64, "optB88-vdW": 2.71, "rev-vdW-DF2": 2.62, "RPBE": 2.72}, "agreement": "The slab's 3 methods with dispersion span 0.09 eV, or 3% of r²SCAN+rVV10's value."}, {"quantity": "energy of the highest saddle, from the reactants apart", "eV": {"r²SCAN+rVV10": 2.56, "optB88-vdW": 2.6, "rev-vdW-DF2": 2.54, "RPBE": 2.72}, "agreement": "The slab's 3 methods with dispersion agree on the sign, and span 0.06 eV, or 2% of r²SCAN+rVV10's value. RPBE, without dispersion, has the same sign as r²SCAN+rVV10."}, {"quantity": "reaction energy with all the products on the surface, from the reactants apart", "eV": {"r²SCAN+rVV10": 1.01, "optB88-vdW": 1.0, "rev-vdW-DF2": 0.94, "RPBE": 0.83}, "agreement": "The slab's 3 methods with dispersion agree on the sign, and span 0.07 eV, or 7% of r²SCAN+rVV10's value. RPBE, without dispersion, has the same sign as r²SCAN+rVV10."}, {"quantity": "reaction energy with the by-product in the gas, from the reactants apart", "eV": {"r²SCAN+rVV10": 1.66, "optB88-vdW": 1.62, "rev-vdW-DF2": 1.53, "RPBE": 1.09}, "agreement": "The slab's 3 methods with dispersion agree on the sign, and span 0.13 eV, or 8% of r²SCAN+rVV10's value. RPBE, without dispersion, has the same sign as r²SCAN+rVV10."}, {"quantity": "desorption energy of the by-product, which includes the surface's relaxation afterwards, with no barrier searched for", "eV": {"r²SCAN+rVV10": 0.65, "optB88-vdW": 0.62, "rev-vdW-DF2": 0.59, "RPBE": 0.25}, "agreement": "The slab's 3 methods with dispersion agree on the sign, and span 0.06 eV, or 9% of r²SCAN+rVV10's value. RPBE, without dispersion, has the same sign as r²SCAN+rVV10."}], "states": [{"state": "the path's start", "is": "a minimum", "energy_eV": -0.08, "lengths_Å": {"H114–O85": 3.08, "Ti73–H113": 3.41, "H113–H114": 0.75, "Ti73–O85": 2.13, "Ti76–O85": 2.13, "Ti77–O85": 2.13}, "bonded_neighbours_Å": {"Ti73": "O99 1.97, O98 1.97, O85 2.13, N70 2.03, N72 2.12, N61 2.12", "Ti76": "O90 1.97, O100 1.97, O85 2.13, N63 2.03, N64 2.12, N72 2.12", "Ti77": "O91 1.97, O87 1.97, O85 2.13, N65 2.03, N64 2.12, N61 2.12", "O85": "H86 0.96, Ti73 2.13, Ti77 2.13, Ti76 2.13", "H113": "H114 0.75", "H114": "H113 0.75"}, "bader_charges_e": {"Ti73": 1.99, "Ti76": 1.99, "Ti77": 2.0, "O85": -1.31, "H113": 0.03, "H114": -0.02, "sum over the atoms from the gas": 0.0}, "work_function_eV": 3.52, "dipole_e_Å": 1.23}, {"state": "the saddle", "is": "a saddle", "energy_eV": 2.56, "lengths_Å": {"H114–O85": 1.04, "Ti73–H113": 1.76, "H113–H114": 1.14, "Ti73–O85": 3.21, "Ti76–O85": 2.15, "Ti77–O85": 2.54}, "angles_deg": {"H113–H114–O85": 141, "Ti73–O85–H114": 47, "Ti76–O85–H114": 113, "Ti77–O85–H114": 85, "H114–H113–Ti73": 127, "O85–Ti73–H113": 36}, "imaginary_wavenumber_per_cm": 412, "bonded_neighbours_Å": {"Ti73": "H113 1.76, O98 1.99, O99 2.04, N70 2.09, N61 2.11, N72 2.14", "Ti76": "O100 1.97, O90 2.01, O85 2.15, N63 2.08, N64 2.12, N72 2.17", "Ti77": "O87 1.97, O91 1.97, N65 2.09, N64 2.13, N61 2.16", "O85": "H86 0.96, H114 1.04, Ti76 2.15", "H113": "Ti73 1.76", "H114": "O85 1.04"}, "bader_charges_e": {"Ti73": 1.84, "Ti76": 1.91, "Ti77": 1.91, "O85": -1.25, "H113": -0.48, "H114": 0.57}, "work_function_eV": 3.41, "dipole_e_Å": 1.29}, {"state": "the path's end", "is": "a minimum", "energy_eV": 1.01, "lengths_Å": {"H114–O85": 0.97, "Ti73–H113": 2.02, "H113–H114": 3.84, "Ti73–O85": 5.85, "Ti76–O85": 4.62, "Ti77–O85": 4.59}, "bonded_neighbours_Å": {"Ti73": "O99 1.97, O98 1.98, H113 2.02, N70 2.04, N61 2.11, N72 2.12", "Ti76": "O100 1.98, O90 1.98, H113 2.01, N63 2.04, N64 2.12, N72 2.12", "Ti77": "O87 1.97, O91 1.98, H113 2.01, N65 2.04, N64 2.12, N61 2.12", "O85": "H86 0.97, H114 0.97", "H113": "Ti76 2.01, Ti77 2.01, Ti73 2.02", "H114": "O85 0.97"}, "bader_charges_e": {"Ti73": 1.93, "Ti76": 1.93, "Ti77": 1.93, "O85": -1.17, "H113": -0.64, "H114": 0.6}, "work_function_eV": 4.25, "dipole_e_Å": 0.86, "other_bonds_since_the_reactants": "Ti76–H113 and Ti77–H113 formed"}, {"state": "the surface after the step", "is": "a minimum", "lengths_Å": {"Ti73–H113": 2.01}, "bonded_neighbours_Å": {"Ti73": "O99 1.97, O98 1.98, H113 2.01, N70 2.04, N61 2.12, N72 2.12", "Ti76": "O90 1.97, O100 1.98, H113 2.01, N63 2.04, N64 2.12, N72 2.12", "Ti77": "O87 1.97, O91 1.97, H113 2.01, N65 2.04, N64 2.12, N61 2.12", "H113": "Ti73 2.01, Ti76 2.01, Ti77 2.01"}, "bader_charges_e": {"Ti73": 1.93, "Ti76": 1.93, "Ti77": 1.93, "H113": -0.64}, "work_function_eV": 3.93, "dipole_e_Å": 1.02, "other_bonds_since_the_reactants": "Ti76–H113 and Ti77–H113 formed"}, {"state": "the leaving gas", "is": "a molecule of H₂O", "lengths_Å": {"H114–O85": 0.96}, "bonded_neighbours_Å": {"O85": "H86 0.96, H114 0.96", "H114": "O85 0.96"}, "bader_charges_e": {"O85": -1.13, "H114": 0.57}, "homo_lumo_gap_eV": {"r²SCAN+rVV10": 7.22}}], "vibrations_at_its_top": {"method": "r²SCAN+rVV10, harmonic, with imaginary wavenumbers written as negative", "moving_atoms": "H3O2", "zero_point_energy_less_the_reactants_eV": 0.14, "wavenumbers_per_cm": [3752, 2483, 1768, 1183, 1110, 819, 624, 529, 458, 398, 359, 333, 242, 180, -394]}, "positions_Å": {"the saddle": "N61 6.90 8.95 13.09; N63 9.49 4.48 13.07; N64 9.47 7.46 13.09; N65 9.47 10.43 13.08; N70 4.29 7.47 13.05; N72 6.91 5.99 13.09; Ti73 5.97 7.49 14.29; Ti76 8.69 5.93 14.33; Ti77 8.66 8.98 14.34; O85 8.60 7.15 16.09; H86 9.26 7.00 16.78; O87 7.76 10.46 15.27; O90 10.48 5.92 15.25; O91 10.40 8.98 15.26; O98 5.15 5.96 15.27; O99 5.06 9.06 15.24; O100 7.77 4.46 15.27; H113 6.75 7.98 15.79; H114 7.64 7.49 16.30", "the surface after the step": "N61 6.90 8.95 13.06; N63 9.49 4.47 13.07; N64 9.48 7.47 13.06; N65 9.49 10.46 13.07; N70 4.31 7.47 13.07; N72 6.90 5.98 13.06; Ti73 5.97 7.47 14.24; Ti76 8.65 5.92 14.24; Ti77 8.65 9.01 14.24; O87 7.76 10.45 15.26; O90 10.34 5.98 15.26; O91 10.34 8.95 15.26; O98 5.18 5.97 15.26; O99 5.18 8.96 15.26; O100 7.76 4.49 15.26; H113 7.76 7.47 15.17"}}, {"sort": "scission of its H–H bond", "equation": "H₂ → H* + H*", "reacting_bonds": {"where_the_path's_search_began": "with the molecule's H brought to an O atom bonded to three Ti, and its H to an O atom bonded to three Ti", "bonds_to_form": ["H113–O99", "H114–O95"], "bonds_to_break": ["H114–H113"]}, "outcome": "One saddle was found on the path.", "values": [{"quantity": "barrier, from the bound molecule to the highest saddle", "eV": {"r²SCAN+rVV10": 2.78, "optB88-vdW": 2.81, "rev-vdW-DF2": 2.73, "RPBE": 2.92}, "agreement": "The slab's 3 methods with dispersion span 0.08 eV, or 3% of r²SCAN+rVV10's value."}, {"quantity": "energy of the highest saddle, from the reactants apart", "eV": {"r²SCAN+rVV10": 2.7, "optB88-vdW": 2.7, "rev-vdW-DF2": 2.64, "RPBE": 2.92}, "agreement": "The slab's 3 methods with dispersion agree on the sign, and span 0.06 eV, or 2% of r²SCAN+rVV10's value. RPBE, without dispersion, has the same sign as r²SCAN+rVV10."}, {"quantity": "reaction energy with all the products on the surface, from the reactants apart", "eV": {"r²SCAN+rVV10": 1.2, "optB88-vdW": 1.18, "rev-vdW-DF2": 1.1, "RPBE": 1.33}, "agreement": "The slab's 3 methods with dispersion agree on the sign, and span 0.10 eV, or 8% of r²SCAN+rVV10's value. RPBE, without dispersion, has the same sign as r²SCAN+rVV10."}], "states": [{"state": "the saddle", "is": "a saddle", "energy_eV": 2.7, "lengths_Å": {"H113–O99": 0.97, "H114–O95": 1.63, "H114–H113": 2.28}, "angles_deg": {"H114–H113–O99": 112, "H113–H114–O95": 98}, "imaginary_wavenumber_per_cm": 543, "bonded_neighbours_Å": {"O95": "Ti83 2.00, Ti75 2.00, Ti80 2.01", "O99": "H113 0.97, Ti83 2.12, Ti74 2.12, Ti73 2.12", "H113": "O99 0.97", "H114": "none"}, "bader_charges_e": {"O95": -1.21, "O99": -1.32, "H113": 0.59, "H114": -0.06, "sum over the atoms from the gas": 0.54}, "moments_muB": {"cell": 0.74, "O95": 0.12, "O99": 0.01, "H113": 0.03, "H114": 0.59}, "work_function_eV": 3.45, "dipole_e_Å": 1.27}, {"state": "the path's end", "is": "a minimum", "energy_eV": 1.2, "lengths_Å": {"H113–O99": 0.96, "H114–O95": 0.96, "H114–H113": 3.17}, "bonded_neighbours_Å": {"O95": "H114 0.96, Ti83 2.12, Ti80 2.13, Ti75 2.14", "O99": "H113 0.96, Ti83 2.12, Ti73 2.13, Ti74 2.14", "H113": "O99 0.96", "H114": "O95 0.96"}, "bader_charges_e": {"O95": -1.31, "O99": -1.31, "H113": 0.58, "H114": 0.58, "sum over the atoms from the gas": 1.17}, "work_function_eV": 2.51, "dipole_e_Å": 1.76}]}], "rates": {"about": "Rates are by transition-state theory, from each named method's energies on r²SCAN+rVV10's structures, with a value for each temperature. The spread is the range of the methods' logarithms. rev-vdW-DF2 and optB88-vdW are close kin, so their agreement shows little. Gases are ideal, with their translation, rigid rotation, symmetry number and spin. Calculated vibrations are r²SCAN+rVV10's harmonic ones, of the whole molecule and of the surface's light atoms that it engages. A small imaginary one counts as real, and any under 50 cm⁻¹ is raised to that. Estimated vibrations come from a rule of ours, which turns a gas's rigid motions into soft vibrations and is fitted to calculated ones, so their prefactors are only typical ones. On 919 calculated states, most of them outside that fit, it misses the free energy's thermal part by 12% on average (about 13-fold in a rate at 280 °C), and by far more with bulky ligands, so it's shifted to match a like calculated state where there is one. Every site is taken to cover 0.2 nm², to match the calculated one, to ignore its neighbours and to trap each molecule that strikes it while it's empty. Desorption follows from that by detailed balance. “At once” marks a constant over kT/h, about 10¹³ s⁻¹, where this theory fails and no spread is given. A reaction's rate is how fast an unreacted site is converted for good, if that were its only reaction. A product can fall back until its by-product leaves, or until a further step uses it up, which is assumed to take a second. Only the time that a site spends unreacted is counted, so a rate can exceed that step's. The rate includes the wait for a molecule, so it can't exceed the collisions, and methods that all reach that limit may still differ on the barrier. Tunnelling, other conformers and a weakly bound molecule's free gliding are left out, so the spread isn't the whole error. These are single steps on an ideal face, and not rates of growth.", "celsius": [150, 250, 350, 450], "gas_pressure_Pa": 10, "log10_collisions_with_a_site_per_second": [5.3, 5.2, 5.2, 5.1], "the_whole_molecule": {"vibrations": "calculated", "entropy_of_adsorption_J_per_mol_K_at_250_C_and_1_bar": -71, "desorption": {"log10_prefactor_per_second_at_250_C": 12.7, "arrhenius_activation_energy_eV_at_250_C": {"optB88-vdW": 0.01}, "log10_rate_constant_per_second": {"r²SCAN+rVV10": [12.8, 12.8, 12.8, 12.7], "rev-vdW-DF2": [12.8, 12.8, 12.8, 12.7], "optB88-vdW": [12.6, 12.6, 12.6, 12.6], "spread": [0.2, 0.2, 0.2, 0.1]}}, "log10_share_of_sites_taken_if_it_did_not_react": {"r²SCAN+rVV10": [-7.6, -7.6, -7.6, -7.6], "rev-vdW-DF2": [-7.6, -7.6, -7.6, -7.6], "optB88-vdW": [-7.3, -7.4, -7.5, -7.5], "spread": [0.3, 0.2, 0.1, 0.1]}}, "reactions": [{"equation": "OH* + H₂ → H* + H₂O", "vibrations": "calculated", "over_its_transition_state_from_the_bound_molecule": {"log10_prefactor_per_second_at_250_C": 10.5, "arrhenius_activation_energy_eV_at_250_C": {"r²SCAN+rVV10": 2.65, "rev-vdW-DF2": 2.63, "optB88-vdW": 2.72}, "log10_rate_constant_per_second": {"r²SCAN+rVV10": [-21.1, -15.0, -10.9, -8.0], "rev-vdW-DF2": [-20.8, -14.8, -10.8, -7.9], "optB88-vdW": [-21.8, -15.6, -11.5, -8.4], "spread": [1.0, 0.8, 0.7, 0.5]}}, "log10_reverse_rate_constant_per_second": {"r²SCAN+rVV10": [-5.6, -2.2, 0.1, 1.7], "rev-vdW-DF2": [-6.3, -2.8, -0.4, 1.4], "optB88-vdW": [-6.3, -2.8, -0.4, 1.4], "spread": [0.7, 0.6, 0.5, 0.3]}, "desorption_of_its_by_product": {"log10_prefactor_per_second_at_250_C": 15.5, "arrhenius_activation_energy_eV_at_250_C": {"r²SCAN+rVV10": 0.55, "rev-vdW-DF2": 0.49, "optB88-vdW": 0.52}, "log10_rate_constant_per_second": {"r²SCAN+rVV10": [9.0, 10.3, 11.1, 11.7], "rev-vdW-DF2": [9.6, 10.8, 11.5, 12.1], "optB88-vdW": [9.3, 10.5, 11.3, 11.9], "spread": [0.6, 0.5, 0.4, 0.4]}}, "log10_chance_that_a_colliding_molecule_reacts_before_it_leaves": {"r²SCAN+rVV10": [-33.9, -27.9, -23.7, -20.7], "rev-vdW-DF2": [-33.7, -27.6, -23.6, -20.6], "optB88-vdW": [-34.4, -28.3, -24.1, -21.0], "spread": [0.7, 0.7, 0.5, 0.4]}, "log10_rate_per_site_per_second_if_it_were_the_only_reaction": {"r²SCAN+rVV10": [-28.7, -22.6, -18.6, -15.6], "rev-vdW-DF2": [-28.4, -22.4, -18.4, -15.5], "optB88-vdW": [-29.2, -23.1, -18.9, -15.9], "spread": [0.8, 0.7, 0.5, 0.4]}}, {"equation": "H₂ → H* + H*", "note": "By r²SCAN+rVV10 at 350 °C its product mostly falls back, so its rate rests on the assumed further step, and would be higher if that is quicker.", "vibrations": "calculated and estimated", "over_its_transition_state_from_the_bound_molecule": {"log10_prefactor_per_second_at_250_C": 11.4, "log10_rate_constant_per_second": {"r²SCAN+rVV10": [-21.4, -15.1, -10.9, -7.8], "rev-vdW-DF2": [-20.8, -14.6, -10.5, -7.5], "optB88-vdW": [-21.7, -15.4, -11.1, -8.0], "spread": [0.9, 0.8, 0.6, 0.5]}}, "log10_rate_per_site_per_second_if_it_were_the_only_reaction": {"r²SCAN+rVV10": [-29.0, -23.0, -20.8, -19.4], "rev-vdW-DF2": [-28.4, -22.4, -20.0, -18.7], "optB88-vdW": [-29.1, -23.0, -20.7, -19.2], "spread": [0.7, 0.6, 0.8, 0.7]}}]}, "run_times": ["placing of the adsorbate's starts, by geometry alone: 2 s on 4 vCPUs (AMD EPYC).", "relaxations with a learned potential, and not DFT, 2 runs (114 atoms): 2 to 10 s each on one shared H100.", "anneals by molecular dynamics, and relaxations with a learned potential, and not DFT, 3 runs (111 to 114 atoms): 29 to 63 s each on one shared H100.", "search for poses with the learned potential PET-MAD-S 1.6.0 and D3 (114 atoms): 468 s on 16 vCPUs (Intel Xeon).", "r²SCAN+rVV10 relaxation, with the learned potential PET-MAD choosing the steps, 10 runs (111 to 114 atoms): 104 to 255 s each on 16 vCPUs (AMD EPYC).", "r²SCAN+rVV10 single point, with a search for lower electronic states, 12 runs (111 to 114 atoms): 458 to 764 s each on 16 vCPUs (AMD EPYC).", "r²SCAN+rVV10 relaxation of a molecule in the DFT code, with the learned potential PET-MAD choosing the steps, 2 runs (2 to 3 atoms): 13 to 25 s each on 8 vCPUs (AMD EPYC, Intel Xeon).", "r²SCAN+rVV10 single point of a molecule in the DFT code, with a search for lower electronic states, 2 runs (2 to 3 atoms): 14 to 18 s each on 8 vCPUs (AMD EPYC).", "search for the step's paths with the learned potential PET-MAD and D3(BJ), 2 runs (114 atoms): 1,234 to 1,610 s each on 16 vCPUs (AMD EPYC, Intel Xeon).", "r²SCAN+rVV10 search for saddles and their ends in the DFT code, with the learned potential PET-MAD choosing the steps, 2 runs (114 atoms): 1,930 to 2,844 s each on 16 vCPUs (AMD EPYC).", "rev-vdW-DF2 single point of a molecule in the DFT code, with a search for lower electronic states, 2 runs (2 to 3 atoms): 10 s each on 8 vCPUs (AMD EPYC).", "optB88-vdW single point of a molecule in the DFT code, with a search for lower electronic states, 2 runs (2 to 3 atoms): 10 s each on 8 vCPUs (AMD EPYC).", "RPBE single point of a molecule in the DFT code, with a search for lower electronic states, 2 runs (2 to 3 atoms): 6 to 7 s each on 8 vCPUs (AMD EPYC, Intel Xeon).", "rev-vdW-DF2 single point, with a search for lower electronic states, 2 runs (112 to 114 atoms): 217 to 225 s each on 16 vCPUs (AMD EPYC).", "optB88-vdW single point, with a search for lower electronic states, 2 runs (112 to 114 atoms): 217 to 231 s each on 16 vCPUs (AMD EPYC).", "RPBE single point, with a search for lower electronic states, 2 runs (112 to 114 atoms): 225 to 253 s each on 16 vCPUs (AMD EPYC).", "rev-vdW-DF2 single points on 4 structures in the DFT code, with a search for lower electronic states (114 atoms): 1,072 s on 16 vCPUs (AMD EPYC).", "optB88-vdW single points on 4 structures in the DFT code, with a search for lower electronic states (114 atoms): 956 s on 16 vCPUs (AMD EPYC).", "RPBE single points on 4 structures in the DFT code, with a search for lower electronic states (114 atoms): 935 s on 16 vCPUs (AMD EPYC).", "r²SCAN+rVV10 search for saddles and their ends in the DFT code, with the learned potential PET-MAD choosing the steps (114 atoms): 3,507 s on 32 vCPUs (AMD EPYC).", "r²SCAN+rVV10 single point, with a search for lower electronic states, 3 runs (114 atoms): 207 to 226 s each on 32 vCPUs (AMD EPYC).", "rev-vdW-DF2 single points on 3 structures in the DFT code, with a search for lower electronic states (114 atoms): 521 s on 32 vCPUs (AMD EPYC).", "optB88-vdW single points on 3 structures in the DFT code, with a search for lower electronic states (114 atoms): 423 s on 32 vCPUs (AMD EPYC).", "RPBE single points on 3 structures in the DFT code, with a search for lower electronic states (114 atoms): 584 s on 32 vCPUs (Intel Xeon).", "r²SCAN+rVV10 force constants by finite differences in the DFT code, 8 runs (111 to 114 atoms): 207 to 1,254 s each on 16 vCPUs (AMD EPYC).", "r²SCAN+rVV10 force constants by finite differences in the DFT code, 2 runs (2 to 3 atoms): 25 to 44 s each on 8 vCPUs (AMD EPYC).", "r²SCAN+rVV10 force constants by finite differences in the DFT code (114 atoms): 1,574 s on 32 vCPUs (Intel Xeon)."]}